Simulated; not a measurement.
{"formula": "CdZn2S3", "space_group": "Cc", "property": "core-level shift in X-ray photoemission", "of": {"line": "Zn 2p", "reference": "zinc, in space group 194"}, "method": {"name": "r²SCAN without spin–orbit coupling, with a core electron taken out of one atom in a supercell of 36 atoms, and the valence electrons relaxed (ΔSCF). Our own script subtracts the reference crystal's result", "program": "VASP 6.6.1, with our DFT code and pydefect 0.10.1 for a charged supercell's images", "known_error": "In our tests on 31 lines of mostly covalent crystals with a gap and no oxygen or halogen, it missed the measured shifts by 0.3 eV on average, usually too high, and by about 0.9 in diamond, AlN and ZnS, while in ionic oxides most shifts were about 1 eV too high."}, "notes": ["The hole leaves the supercell charged. The screening part includes a correction of +0.41 eV for its periodic images, with the electrons' permittivity of 5.4 to 5.5 that our DFT code gives in r²SCAN.", "Counted from the valence band's top, as the known error's measurements of such crystals are too, a shift tells as much of that top as of the atom's charge. Counted from the Fermi level, as most spectra are, the line would lie higher by up to that top's real distance from the conduction band. The top is r²SCAN's, whose error differs between kinds of state, so a small shift between two crystals with unlike tops may be the functional's.", "The sites of Zn are numbered as the structure lists them, and a value without a site is the mean over its atoms.", "A positive shift is a higher binding energy than the reference's. The initial-state part is from the level's depth in the ground state, and the screening part is positive where the hole is screened less well than in the reference. Satellites, vibrations and surfaces are left out.", "The level's depth is from the crystal's own cell, and the screening part from two runs of the supercell with the same settings, with the hole and without. There the hole's atom is a species of its own, and the others may have softer PAW files.", "The reference was calculated at its measured structure.", "The remaining notes are on the crystal's structure and ground state.", "The gap in r²SCAN is typically 20 to 30% too narrow, by our tests."], "values": {"binding_energy_from_the_valence_band_top_eV": 1020.88, "binding_energy_shift_eV": -0.92, "initial_state_part_eV": -2.16, "screening_part_eV": 1.24, "binding_energy_from_the_valence_band_top_by_site_eV": {"Zn1": 1020.87, "Zn2": 1020.88}, "binding_energy_shift_by_site_eV": {"Zn1": -0.93, "Zn2": -0.92}, "initial_state_part_by_site_eV": {"Zn1": -2.16, "Zn2": -2.16}, "screening_part_by_site_eV": {"Zn1": 1.23, "Zn2": 1.24}, "counted_from": "the valence band's top", "reference_counted_from": "the Fermi level"}, "structure": {"cell": {"a": 6.787, "b": 11.804, "c": 6.76, "beta": 109.08}, "sites": [["Cd", "4a", 0, 0.0869, 0], ["Zn", "4a", 0.0004, 0.417, 0.0028], ["Zn", "4a", 0.0017, 0.2547, 0.5038], ["S", "4a", 0.1053, 0.4185, 0.3696], ["S", "4a", 0.1357, 0.2625, 0.8717], ["S", "4a", 0.1386, 0.0947, 0.3946]], "relaxed_in": "r²SCAN", "starting_structure": "a calculated one from the Alexandria database"}, "ground_state": {"method": "r²SCAN", "program": "our DFT code", "energy_above_hull_meV_per_atom": 10, "magnetic_order": "none"}, "run_times": {"this_property": ["Our DFT code, r²SCAN DFPT permittivity and Born charges with their ground state (12 atoms, 80 k-points, further k-points of its own for the field's response): 46 s on 16 vCPUs (AMD EPYC).", "pydefect, image-charge correction: 2 s on 4 vCPUs (AMD EPYC).", "Its runs, timed or not, include those on its reference."]}}